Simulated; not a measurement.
{"formula": "La5AgSn2", "space_group": "I4/mmm", "property": "Bader charges", "method": {"name": "r²SCAN, with Bader's analysis of the density", "program": "our DFT code", "known_error": "In our tests on over 100 crystals, our DFT code's and VASP's mean charges of an element differed by 0.01 e in the median, and by about 0.3 e at most, in perchlorates, where our DFT code's match a calculation with all the electrons."}, "notes": ["Sites are numbered by element in the order of the structure's list, and are given only where an element's atoms differ by 0.05 e or more.", "A Bader charge is not an oxidation state: in a salt it's usually smaller, and in an alloy it also counts how the atoms share the space.", "Our own script averages the atoms' charges, and gives any maximum of the density on a bond between two like atoms of a non-metal or metalloid to those atoms.", "Electrons between the atoms, as in an electride, count as an atom's unless the density has a maximum there.", "The values leave out spin–orbit coupling."], "structure": {"cell": {"a": 7.282, "c": 9.237}, "sites": [["La", "2a", 0, 0, 0], ["La", "8f", 0.25, 0.25, 0.25], ["Ag", "2b", 0, 0, 0.5], ["Sn", "4c", 0, 0.5, 0]], "relaxed_in": "r²SCAN", "starting_structure": "a calculated one from the Alexandria database"}, "values": {"mean_charges_e": {"La": 0.8, "Ag": -0.84, "Sn": -1.59}, "charges_of_unlike_sites_e": {"La1": 0.36, "La2": 0.91}, "mean_basin_volumes_Å3": {"La": 27.5, "Ag": 29.6, "Sn": 38.8}}, "ground_state": {"method": "r²SCAN", "program": "our DFT code", "energy_above_hull_meV_per_atom": 116, "magnetic_order": "none"}, "run_times": {"this_property": ["Our DFT code, r²SCAN single point with Bader charges (8 atoms, 7×7×7 k-mesh): 39 s on 4 vCPUs (Intel Xeon)."]}}